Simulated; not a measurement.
{"formula": "AgInSe2", "space_group": "I-42d", "property": "point defect", "of": {"defect": "Se vacancy"}, "method": {"name": "HSE06 supercell at one k-point, with the atoms held where r²SCAN+rVV10 left them after a search in PBEsol, and corrected for its size", "program": "VASP 6.6.1, with our DFT code for the band gap and the permittivities, and pydefect 0.10.1 for the correction", "known_error": "Seven anion vacancies' levels were 0.5 eV from measured ones on average."}, "notes": ["The remaining notes are on the crystal's structure and ground state.", "r²SCAN+rVV10 puts Cu's and Ag's filled d levels too high, so such a compound's gap is typically 0.6 to 1.1 eV too narrow, and can close."], "caution": "Some of these results are doubtful; see the notes after them.", "structure": {"cell": {"a": 6.117, "c": 11.803}, "sites": [["Ag", "4a", 0, 0, 0], ["In", "4b", 0, 0, 0.5], ["Se", "8d", 0.2555, 0.25, 0.125]], "relaxed_in": "r²SCAN+rVV10", "starting_structure": "a measured one from the Crystallography Open Database"}, "values": {"host_band_gap_eV": 0.93, "stable_charges": [2, 0], "transition_levels": [{"charges": "+2/0", "above_valence_band_eV": 0.32, "below_conduction_band_eV": 0.61}]}, "ground_state": {"method": "r²SCAN+rVV10", "program": "our DFT code", "energy_above_hull_meV_per_atom": 0, "magnetic_order": "none"}, "notes_on_the_results": {"notes": ["Charges from +2 to −2 were calculated, in a supercell of 48 atoms whose images lie 11.3 Å apart. There, at one mean-value k-point, away from Γ, VASP relaxed 13 defect structures with PBEsol, and then, with r²SCAN+rVV10, the best at each charge that the defect held. A relaxation stops, often at its first step in the second functional, once it is predicted to gain under 4 meV more in the first or 8 meV in the second, and that gain is counted. One that runs out of steps may have up to 50 meV left. The size correction (after Kumagai and Oba) uses a static permittivity of 10.5 to 11.1 by axis, from our DFT code's perturbation theory with r²SCAN. That functional gives this crystal a direct gap of only 0.41 eV, so the permittivity is a rough one, from a coarse k-mesh that avoids the points of high symmetry.", "VASP then ran HSE06 on four of the defect's structures and on the perfect cell, with the atoms held. Those are the states that were stable in r²SCAN or might become so, and the hybrid hasn't tested any other charge. The valence-band top is the perfect cell's highest level, moved by r²SCAN's step from its k-point to the true top, and the gap of 0.9 eV is HSE06's by our DFT code.", "As the Fermi level rises through the gap, the defect's charge goes from +2 to 0. (+2/0) lies 0.32 eV above the valence-band top and 0.61 eV below the conduction-band bottom. It takes more than one electron at once (negative U), and there the charge +1 lies at most 0.32 eV higher (as 0 with a free hole). No negative state was found to be stable in the gap.", "Counting from the valence-band top, the study from r²SCAN+rVV10's energies, in the same gap, has (+2/0) at 0.17 eV.", "At a charge of +2, its 2 nearest In (at first 2.60 Å away) move about 0.9 Å outwards, and its 2 nearest Ag (at first 2.64 Å away) move about 0.65 Å outwards. At a charge of 0, its 2 nearest In (at first 2.60 Å away) move about 0.55 Å inwards, and its 2 nearest Ag (at first 2.64 Å away) move about 0.6 Å outwards."]}, "run_times": {"this_property": ["Our DFT code, r²SCAN single point, 2 runs (8 atoms): 8 s (75 k-points) and 14 s (200 k-points) on 4 vCPUs.", "Our DFT code, r²SCAN single point with band energies, 3 runs (8 atoms, 5×5×5 k-mesh): from 10 s (bands at 3 k-points) to 20 s (bands at 70 k-points) on 4 vCPUs (AMD EPYC), summing to 40 s.", "Our DFT code, HSE06 single point, 2 runs (8 atoms, 75 k-points): 35 to 37 s each on 16 vCPUs (AMD EPYC).", "Our DFT code, r²SCAN DFPT permittivity and Born charges with their ground state (8 atoms, 75 k-points): 2.3 min on 16 vCPUs (AMD EPYC).", "Our DFT code, r²SCAN DFPT Γ-point phonons with their ground state (8 atoms, 75 k-points): 11 min on 16 vCPUs (AMD EPYC).", "pydefect, finite-size charge corrections, 18 runs: 2 to 3 s each on 4 vCPUs, summing to 43 s.", "Its runs, timed or not, include those on the perfect crystal, and the semilocal search for the defect's structures."]}}